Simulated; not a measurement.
{"formula": "Ag2TeS3", "space_group": "Cc", "property": "Seebeck coefficient against doping and temperature", "of": {"carriers": "electrons"}, "method": {"name": "Boltzmann equation at a constant relaxation time, on r²SCAN's bands with spin–orbit coupling", "program": "The DFT code and BoltzTraP2 26.3.1"}, "notes": ["BoltzTraP2 interpolated the bands from 344 k-points that symmetry leaves distinct, and misses further points near the edges by about 1 meV.", "Each mass is that of one parabolic band with as many electrons and the same conductivity or Seebeck coefficient.", "The values without an axis are for grains of all orientations side by side. In so low a symmetry the axes are the conductivity's principal ones, which are found anew at each doping and temperature.", "While one sign of carrier conducts, the coefficient depends on how the relaxation time changes with energy, and not on its length. The second set of values has scattering in proportion to the density of states, which in doped crystals missed measurements by more, nearly always falling short, and sometimes had the wrong sign.", "The highest power factor is sought among the dopings of 10¹⁷ to 10²¹ per cm³ that give the coefficient the carriers' own sign, and leave the Fermi level within 0.5 eV of the gap.", "Doping only moves the Fermi level in the static crystal's bands, which is crude at 10²¹ per cm³. Phonon drag and polarons are left out, and whether the crystal can be so doped or so heated isn't calculated.", "The remaining notes are on the crystal's structure and ground state.", "r²SCAN puts Cu's and Ag's filled d levels too high, so such a compound's gap is typically 0.6 to 1.1 eV too narrow, and can close."], "caution": "Some of these results are doubtful; see the notes after them.", "structure": {"cell": {"a": 6.832, "b": 11.562, "c": 7.987, "beta": 115.79}, "sites": [["Ag", "4a", 0, 0.0499, 0], ["Ag", "4a", 0.004, 0.2808, 0.455], ["Te", "4a", 0.0149, 0.3954, 0.9857], ["S", "4a", 0.2308, 0.2287, 0.1007], ["S", "4a", 0.2598, 0.4601, 0.6801], ["S", "4a", 0.281, 0.128, 0.6375]], "relaxed_in": "r²SCAN", "starting_structure": "a measured one from the Crystallography Open Database"}, "values": {"net_doping_per_cm3": [1e+18, 1e+19, 1e+20, 1e+21], "seebeck_coefficient_microvolt_per_K": {"300 K": [-550, -355, -178, -51], "600 K": [-652, -454, -261, -91], "900 K": [-701, -503, -307, -122]}, "seebeck_coefficient_with_scattering_by_density_of_states_microvolt_per_K": {"300 K": [-428, -239, -102, -9], "600 K": [-563, -367, -183, -33], "900 K": [-629, -431, -238, -64]}, "seebeck_coefficient_by_axis_microvolt_per_K": {"best conducting": {"300 K": [-554, -358, -177, -41], "600 K": [-645, -447, -252, -78], "900 K": [-691, -493, -296, -110]}, "second": {"300 K": [-544, -352, -182, -59], "600 K": [-658, -460, -267, -100], "900 K": [-708, -510, -313, -128]}, "third": {"300 K": [-550, -354, -175, -58], "600 K": [-656, -459, -267, -100], "900 K": [-708, -512, -315, -131]}}, "conductivity_over_relaxation_time_1e18_per_ohm_m_s": {"300 K": [0.037, 0.36, 3.3, 23], "600 K": [0.028, 0.28, 2.7, 19], "900 K": [0.021, 0.21, 2.0, 16]}, "conductivity_over_relaxation_time_by_axis_1e18_per_ohm_m_s": {"best conducting": {"300 K": [0.049, 0.48, 4.5, 29], "600 K": [0.036, 0.36, 3.4, 23], "900 K": [0.026, 0.26, 2.5, 18]}, "second": {"300 K": [0.037, 0.36, 3.3, 25], "600 K": [0.028, 0.28, 2.7, 21], "900 K": [0.022, 0.22, 2.2, 17]}, "third": {"300 K": [0.025, 0.25, 2.2, 16], "600 K": [0.019, 0.19, 1.8, 14], "900 K": [0.015, 0.15, 1.4, 12]}}, "undoped_seebeck_coefficient_microvolt_per_K": {"900 K": -426}, "undoped_seebeck_coefficient_with_scattering_by_density_of_states_microvolt_per_K": {"900 K": -686}, "undoped_seebeck_coefficient_by_axis_microvolt_per_K": {"best conducting": {"900 K": -559}, "second": {"900 K": -295}, "third": {"900 K": -404}}, "undoped_conductivity_over_relaxation_time_1e18_per_ohm_m_s": {"900 K": 0.00092}, "undoped_conductivity_over_relaxation_time_by_axis_1e18_per_ohm_m_s": {"best conducting": {"900 K": 0.001}, "second": {"900 K": 0.00093}, "third": {"900 K": 0.00078}}, "undoped_carriers_of_each_sign_per_cm3": {"900 K": 3.2e+16}, "fermi_level_above_the_conduction_band_bottom_eV": {"300 K": [-0.09, -0.03, 0.04, 0.19], "600 K": [-0.26, -0.14, -0.01, 0.16], "900 K": [-0.45, -0.27, -0.09, 0.13]}, "conductivity_mass_in_electron_masses": {"300 K": [0.76, 0.77, 0.84, 1.2], "600 K": [1.0, 1.0, 1.1, 1.4], "900 K": [1.3, 1.3, 1.4, 1.8]}, "seebeck_mass_in_electron_masses": {"300 K": [1.5, 1.6, 1.7, 1.7], "600 K": [1.7, 1.7, 1.7, 1.6], "900 K": [1.7, 1.7, 1.7, 1.5]}, "highest_power_factor_over_relaxation_time_1e10_W_per_m_K2_s": {"300 K": 11, "600 K": 23, "900 K": 28}, "doping_at_that_power_factor_per_cm3": {"300 K": 2e+20, "600 K": 3e+20, "900 K": 4e+20}, "seebeck_coefficient_at_that_power_factor_microvolt_per_K": {"300 K": -142, "600 K": -168, "900 K": -184}, "gap_of_these_bands_eV": 1.52}, "ground_state": {"method": "r²SCAN", "program": "dft", "energy_above_hull_meV_per_atom": 0, "magnetic_order": "none"}, "notes_on_the_results": {"notes": ["The bands have a gap of 1.52 eV, against a gap of 1.58 eV without spin–orbit coupling.", "Within 0.3 eV of their bottom, the conduction bands have minima at Γ (one valley), at a point near k = (0.31, 1, −0.15) (2 valleys, with one spin, 0.03 eV higher) and at a point near k = (0.74, 0.01, −0.38) (2 valleys, with one spin, 0.28 eV higher). Here k is in the reciprocal axes of the conventional cell. Valleys with a barrier of under 15 meV between them count as one. Where the coupling parts the spins, a valley that is named for a point may lie beside it.", "The undoped values hang on the gap, and the coefficient above all on the assumption that electrons and holes have the same relaxation time. At 900 K they hold only for a perfect crystal, since a real one's defects can outnumber so few carriers. At 300 and 600 K the gap is too wide for the sums to give them."], "on_the_method": {"known_error": "In our only tests with gaps over 1 eV in r²SCAN, on three oxides and TiCoSb, whose gaps reach 2.2 eV, it fell short of all 14 measured coefficients, typically by a third."}}, "run_times": {"this_property": ["r²SCAN+SOC single point with band energies, 3 runs (12 atoms, 36 k-points): from 38 s (bands at 42 k-points) to 2.1 min (bands at 202 k-points) on 16 vCPUs (AMD EPYC), summing to 4.2 min.", "BoltzTraP2, band interpolation and Boltzmann transport (12 atoms, 22 bands, 344 irreducible k-points): 8 s on 4 vCPUs (AMD EPYC).", "BoltzTraP2, band interpolation and search for valleys (12 atoms, 22 bands, 344 irreducible k-points): 4 s on 4 vCPUs (AMD EPYC).", "Together these used 69 vCPU-minutes."]}}